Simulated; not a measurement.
{"formula": "Pb4Zr3TiO12", "space_group": "P1", "property": "surface energy and band edges", "of": {"face": "(0 1 1)", "terminations": ["O, with Pb at 0.49 Å beneath it as cut", "O, with O at 0.23 Å and Zr at 0.54 Å beneath it as cut"]}, "method": {"name": "r²SCAN on a slab", "program": "dft"}, "notes": ["The cut isn't flat, but goes round some atoms.", "The slab's two sides differ, so its energy and stress are their means, and any pair of numbers is in the order of the terminations.", "The slab is bare and stoichiometric. A learned potential (PET-OMat) chose its cut.", "The values leave out spin–orbit coupling.", "The remaining notes are on the crystal's structure and ground state.", "In a wide-gap oxide of Ti, V, Nb, Ta, Mo or W, the gap in r²SCAN is typically 0 to 15% below the measured edge of absorption, by our tests.", "With spin–orbit coupling a gap in r²SCAN is usually too narrow, so it needn't be nearer the real one than the gap without."], "caution": "Some of these results are doubtful; see the notes after them.", "values": {"mean_surface_energy_J_per_m2": null, "ionisation_energy_eV": null, "electron_affinity_eV": null}, "structure": {"cell": {"a": 5.81, "b": 5.876, "c": 10.075, "alpha": 73.4, "beta": 90.15, "gamma": 60.12}, "sites": [["Pb", "1a", 0, 0, 0], ["Pb", "1a", 0.2376, 0.5019, 0.7444], ["Pb", "1a", 0.4798, 0.0087, 0.476], ["Pb", "1a", 0.7277, 0.5178, 0.2364], ["Zr", "1a", 0.1369, 0.6946, 0.3721], ["Zr", "1a", 0.6442, 0.6903, 0.8777], ["Zr", "1a", 0.892, 0.1885, 0.6255], ["Ti", "1a", 0.3901, 0.1994, 0.1219], ["O", "1a", 0.0122, 0.8871, 0.5159], ["O", "1a", 0.0321, 0.3847, 0.0228], ["O", "1a", 0.0361, 0.3901, 0.4848], ["O", "1a", 0.2971, 0.8864, 0.7402], ["O", "1a", 0.3059, 0.9024, 0.2602], ["O", "1a", 0.3111, 0.3876, 0.2541], ["O", "1a", 0.5038, 0.9061, 0.0148], ["O", "1a", 0.5144, 0.39, 0.5116], ["O", "1a", 0.5263, 0.3901, -0.0004], ["O", "1a", 0.7748, 0.9036, 0.2382], ["O", "1a", 0.8227, 0.8853, 0.7706], ["O", "1a", 0.82, 0.3858, 0.7708]], "relaxed_in": "r²SCAN", "starting_structure": "a calculated one from the Materials Project", "slab": {"atoms": 80, "thickness_A": 20.0, "surface_cell": {"a": 5.81, "b": 10.08, "gamma": 106.5}}}, "ground_state": {"method": "r²SCAN", "program": "dft", "energy_above_hull_meV_per_atom": 35, "magnetic_order": "none"}, "notes_on_the_results": {"notes": ["As cut, the slab has an electric field inside, from a polar cut or from charge that passes between its sides, and it wasn't relaxed. Another termination of this face needn't have one. Such a field tilts a slab's levels, and makes its energy depend on its thickness. So its figures are unreliable, and none is given as a value.", "The cut breaks 7.1 Pb–O (2.42 to 2.69 Å), 7.1 Zr–O (2.04 to 2.26 Å) and 1.8 Ti–O (2.12 Å) bonds per nm², besides 1.8 Pb–O (2.90 Å) contacts, for the two new faces together."], "on_the_method": {"known_error": "None applies, since it gives no value."}}, "run_times": {"this_property": ["The learned potential PET-OMat, first guess at the structure, which DFT may not use (20 atoms): 10 s on 4 vCPUs (AMD EPYC).", "The learned potential PET-OMat, screening and relaxations of candidate slabs, 6 runs (at most 128 atoms): from 2.5 min (1 face) to 12 min (18 faces) on 16 vCPUs, summing to 34 min.", "r²SCAN single point, 12 runs: from 14 s (40 atoms, 20 k-points) to 7.7 min (100 atoms, 50 k-points, cell with vacuum) on 16 vCPUs (AMD EPYC), summing to 35 min.", "r²SCAN single point, 2 runs (20 atoms, 48 k-points): 18 to 27 s each on 4 vCPUs (AMD EPYC).", "r²SCAN single point, 4 runs (200 atoms, cell with vacuum): from 9.6 min to 13 min (both of those: 30 k-points) on 32 vCPUs (AMD EPYC), summing to 43 min.", "r²SCAN single point, 14 runs: from 12 s (40 atoms, 20 k-points) to 7.1 min (100 atoms, 50 k-points, cell with vacuum) on 16 vCPUs, summing to 36 min.", "r²SCAN single point, 2 runs (20 atoms): 21 s (40 k-points) and 23 s (48 k-points) on 4 vCPUs (AMD EPYC).", "r²SCAN single point with band energies (20 atoms, 24 k-points, bands at 1 k-point): 17 s on 4 vCPUs (AMD EPYC).", "HSE06 single point with band energies (20 atoms, 24 k-points, bands at 3 k-points): 43 s on 16 vCPUs (AMD EPYC).", "Together these used 51 vCPU-hours.", "These runs were for 10 cuts of its faces together."]}}